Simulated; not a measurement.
{"formula": "CaCuRhO4", "space_group": "Imma", "property": "surface energy and work function", "of": {"face": "(0 1 1)", "terminations": ["O, with 2 O at 0.41 Å beneath it as cut", "O, with Cu2Rh at 0.81 Å beneath it as cut"]}, "method": {"name": "r²SCAN on a slab", "program": "dft", "known_error": "In our r²SCAN tests on four faces of Fe and Ni, work functions were 0.25 to 1.0 eV too low, and Fe's mean surface energy matched measurement; other magnets' are untested."}, "notes": ["The slab was started in the crystal's magnetic order, and no other was tried at the face.", "The surface stress is rough: in our test on one face of a metal, it went from 0.8 to 1.9 N/m with the mesh and the thickness.", "The moments are sizes, for each element's outermost atoms, however deep those lie. Each is within a sphere whose radius is about 0.4 of its atom's shortest bond, so a change in that bond at the face changes the value by that alone.", "The cut breaks 6.1 Cu–O (1.94 Å), 6.1 Rh–O (2.04 Å) and 3.0 Ca–O (2.22 Å) bonds per nm², besides 6.1 Cu–O (2.55 Å) contacts, for the two new faces together.", "The slab's two sides differ, so its energy and stress are their means, and any pair of numbers is in the order of the terminations.", "The slab is bare and stoichiometric. A learned potential (PET-OMat) chose its cut and starting positions, from which r²SCAN relaxed it, with its middle held. A reconstruction may have been missed, and no other thickness was tried.", "The remaining notes are on the crystal's structure and ground state.", "r²SCAN binds monovalent Cu in oxides too weakly against divalent Cu and the metal, by about 0.1 eV for each Cu atom in our test against measurement. So it makes Cu₂O unstable against CuO and Cu, though the real one is stable.", "Without a U, r²SCAN can turn an insulating oxide or halide with moments into a metal.", "r²SCAN can give a metal moments that are too large, or that the real one lacks, and can choose the wrong order."], "caution": "The crystal's structure or ground state is in some doubt; see the notes after the results.", "structure": {"cell": {"a": 6.063, "b": 6.454, "c": 8.726}, "sites": [["Ca", "4e", 0, 0.25, 0.6777], ["Cu", "4c", 0.25, 0.25, 0.25], ["Rh", "4a", 0, 0, 0], ["O", "8h", 0, 0.0664, 0.2223], ["O", "8i", 0.1989, 0.25, 0.9598]], "relaxed_in": "r²SCAN", "starting_structure": "a calculated one from the Alexandria database", "slab": {"atoms": 28, "thickness_A": 10.4, "surface_cell": {"a": 6.06, "b": 6.22, "gamma": 60.8}}}, "values": {"mean_surface_energy_J_per_m2": 1.49, "work_function_eV": [5.77, 4.56], "mean_tensile_surface_stress_averaged_over_directions_N_per_m": -0.2, "outer_atoms_move_out_from_slab_middle_A": [{"O": -0.08}, {"O": 0.05}], "moment_within_spheres_of_topmost_atoms_μB": [{"Cu": 0.35}, {"Cu": 0.39}], "their_moment_within_spheres_in_the_crystal_μB": [{"Cu": 0.37}, {"Cu": 0.37}]}, "ground_state": {"method": "r²SCAN", "program": "dft", "energy_above_hull_meV_per_atom": 106, "magnetic_order": "ferrimagnetic"}, "notes_on_the_results": {"notes": ["Another cut of this face gives 1.47 J/m², as the mean of its two sides.", "The remaining notes are on the crystal's structure and ground state.", "The ground state leaves out spin–orbit coupling, which is strong on Rh, and can change or remove the moments, and with them the order and any gap."]}, "run_times": {"this_property": ["The learned potential PET-OMat, first guess at the structure, which DFT may not use (14 atoms): 9 s on 4 vCPUs (AMD EPYC).", "The learned potential PET-OMat, screening and relaxations of candidate slabs, 3 runs (at most 96 atoms): from 2.0 min (1 face) to 7.1 min (12 faces) on 16 vCPUs (AMD EPYC), summing to 11 min.", "r²SCAN relaxation in a fixed cell, 6 runs (spin-polarised, cell with vacuum): from 2.4 min (28 atoms, 36 k-points, 6 steps) to 11 min (56 atoms, 24 k-points, 8 steps) on 16 vCPUs (Intel Xeon), summing to 46 min.", "r²SCAN single point, 12 runs (spin-polarised): from 80 s (14 atoms, 1,134 k-points) to 17 min (56 atoms, 54 k-points, cell with vacuum) on 16 vCPUs (Intel Xeon), summing to 77 min.", "Together these used 36 vCPU-hours.", "These runs were for 6 cuts of its faces together."]}}